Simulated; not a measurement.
{"formula": "Sc6Co2Ru", "space_group": "Immm", "property": "magnetic ordering temperature, exchange couplings and magnons", "method": {"name": "r²SCAN linear response, with a classical Monte Carlo", "program": "The DFT code and UppASD 6.0.2"}, "notes": ["The spins are turned slightly, with all the electrons free to relax, and the energy is mapped on E = −Σ J e·e over pairs of unit vectors, so a positive J favours parallel spins.", "The Curie–Weiss temperature is much rougher than an ordering temperature, and can have the wrong sign where couplings compete.", "A coupling's neighbours are the number of such pairs that an atom of its first site has, on average.", "An element's sites are numbered as they come in the structure.", "The remaining notes are on the crystal's structure and ground state.", "r²SCAN puts the magnetic metals Cr, Fe and Co too low in energy beside many of their compounds, so one that has been made can seem unstable, most of all where that element is among its competing phases.", "r²SCAN can give a metal moments that are too large, or that the real one lacks, and can choose the wrong order."], "caution": "Some of these results are doubtful; see the notes after them.", "structure": {"cell": {"a": 8.7, "b": 8.828, "c": 8.796}, "sites": [["Sc", "8l", 0, 0.1948, 0.1712], ["Sc", "8m", 0.3101, 0, 0.2647], ["Sc", "8n", 0.3231, 0.2552, 0], ["Co", "4e", 0.1542, 0, 0], ["Co", "4i", 0, 0, 0.3798], ["Ru", "2b", 0, 0.5, 0.5], ["Ru", "2d", 0.5, 0, 0.5]], "relaxed_in": "r²SCAN", "starting_structure": "a calculated one from the Alexandria database"}, "values": {"curie_temperature_K": 83, "mean_field_temperature_K": 210, "curie_weiss_temperature_K": 203, "model_keeps_the_order": true, "magnon_bandwidth_meV": 320, "mean_spins_by_hirshfeld_partitioning_μB": {"Co1": 0.42, "Co2": 0.72}, "chief_couplings": [{"pair": "Co2–Co2", "distance_Å": 2.11, "neighbours": 1, "J_meV": 41.7}, {"pair": "Co2–Co2", "distance_Å": 6.6, "neighbours": 4, "J_meV": 1.3}, {"pair": "Co2–Co2", "distance_Å": 6.68, "neighbours": 1, "J_meV": -2.3}, {"pair": "Co1–Co1", "distance_Å": 2.68, "neighbours": 1, "J_meV": 2.0}, {"pair": "Co1–Co2", "distance_Å": 3.6, "neighbours": 2, "J_meV": 3.8}, {"pair": "Co1–Co2", "distance_Å": 5.45, "neighbours": 4, "J_meV": 0.8}, {"pair": "Co1–Co2", "distance_Å": 5.62, "neighbours": 2, "J_meV": 3.2}]}, "ground_state": {"method": "r²SCAN", "program": "dft", "energy_above_hull_meV_per_atom": 56, "magnetic_order": "ferrimagnetic", "kind_of_order_is_decided_in_this_method": false}, "notes_on_the_results": {"notes": ["In this calculation it is a metal. The moments on Sc1 (0.25 μB) and Sc3 (0.16 μB) count as induced, and not as spins. Induced moments are by Hirshfeld's partitioning. The spins of Co1 and Co2 are given the atoms' own moments, by Hirshfeld's partitioning, since the DFT code's figure for the moment that turns with each is much smaller, or of the other sign. The magnons depend on that choice, and are rough.", "All of one atom's couplings add up to: Co1 +22.4, Co2 +65.5 meV. The model fades them out between 12 and 24 Å, and each sum is of the faded ones, though the chief couplings are given whole.", "In the model this order is stable against every small turn, so no spiral, canting or other order lies lower.", "Moments this small change their size as they turn, which the model leaves out, so the temperatures may be wrong by a factor of two or more.", "The magnons are from linear spin-wave theory without anisotropy, and the stiffness D of ħω = Dq² is 1490 meV Å², the geometric mean of three principal values that run from 230 to 10000. That is an exchange stiffness A of 0.46 pJ/m. The stiffness is for the crystal's own net moment, which is 0.12 times the sum of the model's spins. With the two so far apart, neither stiffness is given as a value. The higher magnons would be broadened by the electrons' spin flips. The model holds these small moments at a fixed size, so its magnons may be far off.", "The response is on a k-mesh of 256 points, with a smearing of 0.1 eV.", "A metal's distant couplings converge slowly. In our test on 142 metals of up to 16 atoms, by the force theorem, a k-mesh 1.5 times as fine, with the couplings faded out by 36 Å, changed the mean-field temperature by a median 1%. It changed those stiffnesses and magnon speeds that we would give as values by a median 3%, and one in ten by over 14%, and it reversed the order's stability against small turns in 9 of the metals.", "The remaining notes are on the crystal's structure and ground state.", "The magnetic order is undecided, since the lowest states are too close to rank with confidence."]}, "run_times": {"this_property": ["r²SCAN single point (18 atoms, 45 k-points, spin-polarised, light settings): 29 s on 4 vCPUs (AMD EPYC).", "r²SCAN single point with exchange couplings (18 atoms, 256 k-points, spin-polarised): 9.4 min on 16 vCPUs (Intel Xeon).", "UppASD, classical Heisenberg Monte Carlo temperature scan with the model's ground state and spin waves (4 spins and 1,363 couplings per cell, supercells of some thousands of spins): 4.3 min on 2 vCPUs (AMD EPYC).", "Together these used 2.7 vCPU-hours."]}}